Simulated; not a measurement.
{"formula": "Tl2MnF5", "space_group": "P4/mmm", "property": "band gap", "method": {"name": "HSE06, without phonons or spin–orbit coupling, but for the values that name the coupling", "program": "dft", "known_error": "In our tests on 44 magnetic insulators of 3d metals, HSE06 missed the measured gap, mostly an edge of absorption, by 0.7 eV on average, and was usually too wide."}, "notes": ["Whether the gap is direct is judged in the zone of the magnetic cell, which is twice as large as the crystal's primitive cell and folds its bands.", "Excitations within a partly filled d shell can absorb light far below this gap.", "That is with the moments along c, and is only an estimate, since a magnet's band edges may be other states in the two methods.", "The remaining notes are on the crystal's structure and ground state.", "r²SCAN+U can choose the wrong magnetic order, or give one to a crystal that really has none."], "structure": {"cell": {"a": 5.994, "c": 4.171}, "sites": [["Tl", "2e", 0, 0.5, 0.5], ["Mn", "1a", 0, 0, 0], ["F", "1b", 0, 0, 0.5], ["F", "4j", 0.22, 0.22, 0]], "relaxed_in": "r²SCAN+U (U = 1.7 eV on Mn)", "starting_structure": "a calculated one from the Open Quantum Materials Database"}, "values": {"band_gap_eV": 3.75, "gap_type": "indirect", "least_direct_gap_eV": 3.94, "band_gap_with_spin_orbit_eV": 3.72, "sizes_of_the_largest_moments_within_atomic_spheres_μB": {"Mn": 3.29}}, "ground_state": {"method": "r²SCAN+U", "program": "dft", "energy_above_hull_meV_per_atom": 7, "band_gap_eV": 2.1, "band_gap_with_spin_orbit_eV": 2.07, "magnetic_order": "antiferromagnetic"}, "notes_on_the_results": {"notes": ["The gap with spin–orbit coupling is HSE06's, less the 0.03 eV that the coupling takes from the gap in r²SCAN+U on this structure."]}, "run_times": {"this_property": ["HSE06 single point with band energies (16 atoms, 3×3×3 k-mesh, bands at 5 k-points, spin-polarised): 21 s on 16 vCPUs (Intel Xeon)."]}}